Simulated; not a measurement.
{"formula": "ScTaFe2", "space_group": "Fm-3m", "property": "magnetic ground state among collinear orders", "method": {"name": "r²SCAN", "program": "dft", "known_error": "On metals of V to Ni other than oxides and halides in our tests, it told rightly whether a magnet has a net moment or is an antiferromagnet in 82 of 96, made strong magnets' net moments 14% too large on average, and gave moments to 13 of 22 that have no magnetic order. Its competing phases and elements may have used any of our builds. Put on one zero, their energies agreed within 0.13 meV per atom in nine of ten, but about one magnetic run in fifty ended in another state."}, "notes": ["The moments are spins alone, and a site's is that within a sphere whose radius is about 0.4 of its atom's shortest bond.", "The values with spin–orbit coupling rest on a further run, with no atom moved and the spins started along c. All the others leave it out.", "r²SCAN puts the magnetic metals Cr, Fe and Co too low in energy beside many of their compounds, so one that has been made can seem unstable, most of all where that element is among its competing phases.", "Plain r²SCAN's moments in the antiferromagnetic metals that we tested were about right where the measured ones are large, but 1 to 2 μB too high where those are about 2 μB or less. Plain r²SCAN also gives moments, small or large, to many metals that have no magnetic order."], "caution": "Some of these results are doubtful; see the notes after them.", "structure": {"cell": {"a": 6.134}, "sites": [["Sc", "4a", 0, 0, 0], ["Ta", "4b", 0.5, 0.5, 0.5], ["Fe", "8c", 0.25, 0.25, 0.25]], "relaxed_in": "r²SCAN", "starting_structure": "a calculated one from the Materials Project"}, "values": {"magnetic_order": "antiferromagnetic", "kind_of_order_is_decided_in_this_method": true, "net_moment_μB_per_formula_unit": 0.0, "site_moments_μB": {"Fe": [1.09, -1.09]}, "with_spin_orbit": {"sizes_of_spin_moments_μB": {"Fe": 1.08}}, "without_it_on_the_same_k_points": {"sizes_of_spin_moments_μB": {"Fe": 1.07}}, "list_of_orders": [{"order": "the ground state's order (spins opposed in 1/3 of the Fe–Fe pairs at 3.05 Å)", "energy_meV_per_magnetic_atom": -6.6}, {"order": "no moments", "energy_meV_per_magnetic_atom": 0}]}, "ground_state": {"method": "r²SCAN", "program": "dft", "energy_above_hull_meV_per_atom": 133}, "notes_on_the_results": {"notes": ["By their coarse meshes of k-points, the list's energies can be several meV off.", "Another structure of this formula, one from Alexandria in space group P4/mmm, lies 30 meV per atom below the crystal.", "Spins are opposed in 1/3 of the Fe–Fe pairs at 3.07 Å and in 2/3 at 4.34 Å. The spins form alternating (100) layers, 3.1 Å apart.", "This is the lowest state found from 13 collinear starts. The list's distances and energies, per Fe, are from rougher runs with fewer k-points, on the structure relaxed from parallel spins. With the two compared states relaxed and with the full k-points, this state lies 6.3 meV per Fe below the state without moments.", "In its magnetic order, a distortion strains the crystal by up to 0.6%, which is averaged out in the structure that is given."]}}